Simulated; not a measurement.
{"formula": "TiBi", "space_group": "P6_3/mmc", "property": "plasma frequency and Fermi velocity", "method": {"name": "r²SCAN", "program": "The DFT code and BoltzTraP2 26.3.1", "known_error": "In our tests on 28 metals, its plasma frequencies missed the measured ones by 13% in the median and were mostly too high, most of all in the magnets Fe and FeSn, at 1.7 and 2.6 times the measured."}, "notes": ["BoltzTraP2 interpolated the bands from 1232 irreducible k-points. The sums over the Fermi surface are at 300 K, without spin–orbit coupling. The plasma frequency is Drude's, unscreened. All electrons are taken to have one mean free path λ, which isn't calculated. Correlations that make electrons heavier are left out.", "These are the figures of the magnetic order that is given, and can change much with that order.", "The remaining notes are on the crystal's structure and ground state.", "r²SCAN can give a metal moments that are too large, or that the real one lacks, and can choose the wrong order."], "structure": {"cell": {"a": 4.19, "c": 6.307}, "sites": [["Ti", "2a", 0, 0, 0], ["Bi", "2c", "1/3", "2/3", 0.25]], "relaxed_in": "r²SCAN", "starting_structure": "a calculated one from the Open Quantum Materials Database"}, "values": {"plasma_frequency_eV": 1.5, "rms_fermi_velocity_1e5_m_per_s": 1.72, "resistivity_times_mean_free_path_1e-16_ohm_m2": 41.5, "lowest_plasma_frequency_eV": 1.29, "highest_plasma_frequency_eV": 1.85, "resistivity_times_mean_free_path_along_best_axis_1e-16_ohm_m2": 28.2, "resistivity_times_mean_free_path_along_worst_axis_1e-16_ohm_m2": 54.2}, "ground_state": {"method": "r²SCAN", "program": "dft", "energy_above_hull_meV_per_atom": 22, "magnetic_order": "antiferromagnetic"}, "notes_on_the_results": {"notes": ["The plasma frequency is 1.29 eV in the ab plane and 1.85 along c, with a root mean square of 1.50. On their own k-mesh, these sums have 0.70 states per eV and atom at the Fermi level.", "The resistivity times λ is 54.2 × 10⁻¹⁶ Ω m² in the ab plane and 28.2 along c, with a harmonic mean of 41.5."]}, "run_times": {"this_property": ["r²SCAN single point with band energies, 8 runs (8 atoms, 1,408 k-points, spin-polarised): from 34 s (bands at 81 k-points) to 59 s (bands at 616 k-points) on 16 vCPUs (AMD EPYC), summing to 6.0 min.", "BoltzTraP2, band interpolation and Boltzmann transport, 4 runs (8 atoms, 12 bands): from 4 s (81 irreducible k-points) to 12 s (1,232 irreducible k-points) on 4 vCPUs (Intel Xeon), summing to 25 s.", "Together these used 98 vCPU-minutes."]}}